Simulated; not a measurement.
{"formula": "Sr2Mn2P2N", "space_group": "C2/m", "property": "electric field gradients and quadrupole couplings", "method": {"name": "r²SCAN", "program": "dft", "known_error": "In our tests on 74 crystals, none a known magnet or with a U, 83 quadrupole couplings lay typically 10% from the measured ones, but small ones can be far off, and in four salts with nearly degenerate d orbitals Fe's Mössbauer splittings were mostly 1.6 to 3 times too large."}, "notes": ["The gradients are for atoms at rest. Vzz is the tensor's principal value of largest size. A coupling is the size of eQVzz/h, for the isotope's tabulated quadrupole moment Q (Stone, IAEA, INDC(NDS)-0833, 2021).", "The gradients are those of the magnetic state, whose order, uneven filling of the orbitals or slight distortion can give a site a gradient or an asymmetry that the structure's symmetry forbids. Where it makes a site's atoms differ, the largest is given. An NQR line leaves out the hyperfine field of that order, which would split it.", "The remaining notes are on the crystal's structure and ground state.", "r²SCAN can give a metal moments that are too large, or that the real one lacks, and can choose the wrong order."], "caution": "Some of these results are doubtful; see the notes after them.", "structure": {"cell": {"a": 11.434, "b": 3.862, "c": 7.154, "beta": 122.39}, "sites": [["Sr", "4i", 0.4446, 0, 0.6989], ["Mn", "4i", 0.1843, 0, 0.0707], ["P", "4i", 0.1864, 0, 0.7317], ["N", "2a", 0, 0, 0]], "relaxed_in": "r²SCAN", "starting_structure": "a calculated one from the Alexandria database"}, "values": {"sites": {"Sr": {"Vzz_1e21_V_per_m2": 1.96, "asymmetry": 0.76, "isotope": "87Sr", "quadrupole_coupling_size_MHz": 14.5, "highest_NQR_line_MHz": 2.3}, "Mn": {"Vzz_1e21_V_per_m2": -5.32, "asymmetry": 0.57, "Vzz_axis": "towards a neighbouring N", "isotope": "55Mn", "quadrupole_coupling_size_MHz": 42.5, "highest_NQR_line_MHz": 12.1}, "P": {"Vzz_1e21_V_per_m2": -1.4, "asymmetry": 0.08}, "N": {"Vzz_1e21_V_per_m2": -1.06, "asymmetry": 0.4, "isotope": "14N", "quadrupole_coupling_size_MHz": 0.525, "highest_NQR_line_MHz": 0.446}}}, "ground_state": {"method": "r²SCAN", "program": "dft", "energy_above_hull_meV_per_atom": 0, "magnetic_order": "antiferromagnetic"}, "notes_on_the_results": {"notes": ["By Löwdin's projections, Mn's d orbitals hold 5.57 electrons, and dxy + dx²−y² − (dxz + dyz)/2 − dz² is +0.02, with z along the axis of Vzz. These counts move charge from anions to cations, so they compare only between sites with like neighbours, and to about 0.03 electron. A positive imbalance makes Vzz more positive, but uneven p orbitals, which aren't counted, often outweigh it.", "At Sr, P and N, a coarser mesh of k-points may change the gradient by up to a quarter, or by 0.04 × 10²¹ V/m² where it is small."]}, "run_times": {"this_property": ["r²SCAN single point with electric field gradients, 2 runs (14 atoms, spin-polarised): 30 s (400 k-points) and 79 s (756 k-points) on 16 vCPUs (AMD EPYC).", "r²SCAN single point (14 atoms, 400 k-points, spin-polarised): 39 s on 16 vCPUs (AMD EPYC).", "Together these used 39 vCPU-minutes."]}}